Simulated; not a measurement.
{"formula": "Na5RuO5", "space_group": "C2/m", "property": "effective masses", "method": {"name": "r²SCAN without spin–orbit coupling or phonons, as the bare bands' conductivity masses, averaged over each edge's carriers at 300 K", "program": "The DFT code and BoltzTraP2 26.3.1", "known_error": "We have no test on magnets or on bands as narrow as its holes', whose masses depend strongly on the functional, and whose real carriers often hop as small polarons."}, "notes": ["A carrier's mass is the harmonic mean over directions.", "The distance to the next band is the least at one k-point, among the states within 0.1 eV of the edge.", "The moments are held in their order, which a real crystal may have lost at 300 K. Another order, even of nearly the same energy, can halve or double a heavy mass.", "Values are capped at 50 mₑ. A heavier mass is only rough, and the interpolation's noise can make it far too light.", "The remaining notes are on the crystal's structure and ground state.", "r²SCAN can choose the wrong magnetic order, or give one to a crystal that really has none."], "caution": "Some of these results are doubtful; see the notes after them.", "values": {"electron_mass_mₑ": 0.32, "electron_masses_by_direction_mₑ": {"along b": 0.11, "at 27° from the normal to the ab plane": 6.6, "along [10−1]": "over 50"}, "electron_density_of_states_mass_mₑ": 1.7, "effective_density_of_conduction_states_at_300_K_per_cm3": 5.7e+19, "distance_to_the_next_conduction_band_of_its_spin_eV": 0.77, "hole_mass_mₑ": 9.8, "hole_masses_by_direction_mₑ": {"at 3° from the normal to the ab plane": 5.0, "at 3° from a": 14, "along b": 29}, "hole_density_of_states_mass_mₑ": 14, "effective_density_of_valence_states_at_300_K_per_cm3": 1.3e+21, "distance_to_the_next_valence_band_of_its_spin_eV": 0.16}, "structure": {"cell": {"a": 10.608, "b": 4.328, "c": 6.333, "beta": 108.53}, "sites": [["Na", "2a", 0, 0, 0], ["Na", "4i", 0.3049, 0, 0.1808], ["Na", "4i", 0.3221, 0, 0.6419], ["Ru", "2c", 0, 0, 0.5], ["O", "2d", 0, 0.5, 0.5], ["O", "4i", 0.1318, 0, 0.3456], ["O", "4i", 0.1419, 0, 0.7908]], "relaxed_in": "r²SCAN", "starting_structure": "a calculated one from the Alexandria database"}, "ground_state": {"method": "r²SCAN", "program": "dft", "energy_above_hull_meV_per_atom": 60, "magnetic_order": "antiferromagnetic"}, "notes_on_the_results": {"notes": ["Electrons: 0.11 mₑ along b, 6.64 at 27° from the normal to the ab plane and 71 along [10−1], with a harmonic mean of 0.32. Their density-of-states mass, with all bands and valleys, is 1.73 mₑ. At the edge's own wavevector, the next band of its spin lies 0.87 eV higher. Among the states within 0.1 eV of the edge, that vertical distance falls to about 0.77 eV.", "The gap of these bands, 0.40 eV, is well under HSE06's, 1.51, but HSE06 can overstate the gaps of such compounds, so either may be the nearer.", "The real crystal may be a metal, without these band edges.", "The magnetic cell is twice as large as the crystal's primitive cell. That folds the bands, so the next band can be the same one, brought from another wavevector.", "The remaining notes are on the crystal's structure and ground state.", "Without a U, the gap in r²SCAN of a compound with moments on an open d shell can be several times too narrow.", "The ground state leaves out spin–orbit coupling, which is strong on Ru, and can change or remove the moments, and with them the order and any gap."]}, "run_times": {"this_property": ["r²SCAN single point with band energies, 6 runs (22 atoms, 144 k-points, spin-polarised): from 31 s (bands at 58 k-points) to 2.1 min (bands at 320 k-points) on 16 vCPUs (Intel Xeon), summing to 6.7 min.", "BoltzTraP2, band interpolation and Boltzmann transport (22 atoms, 8 bands, 597 irreducible k-points): 26 s on 4 vCPUs (Intel Xeon).", "Together these used 1.8 vCPU-hours."]}}